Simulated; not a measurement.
{"guest": "Ni", "face": "TaSi₂(10-12)", "about": "Ni in place of Ta, from the face inwards. That bears on whether it gathers at the face of a growing film of TaSi2, or is buried in it. The face was cut from the crystal with a = 4.80, c = 6.59 Å, with Si outermost.", "method": "Plane-wave PAW DFT in VASP 6.6.1, with its usual datasets at 450 eV. rev-vdW-DF2 made the structures, from the proposals of the learned potential PET-MAD. RPBE, BEEF-vdW and r²SCAN+rVV10 are single points on those, with all lengths scaled to each one's own lattice. The face is an ideal one, in a small cell with no other defect, and energies are electronic unless they say otherwise. The slab is Ta24Si52, 10.2 Å thick with its lowest 24 atoms held, in a cell of 1.02 nm² by 23.9 Å. Its k-mesh is 2×2 shifted for structures and 4×3 shifted for energies, which are extrapolated from a Gaussian smearing of 0.2 eV, and have a dipole correction. The slab's runs have no spin, and each state was tested for a magnet from one start in rev-vdW-DF2. As the clean slab relaxed, an atom moved by 0.37 Å from the ideal cut. Against rev-vdW-DF2's, lengths are +0.6% in RPBE, +0.0% in BEEF-vdW, -0.5% in r²SCAN+rVV10. The guest is counted from ferromagnetic solid Ni, and the atom that it replaces from solid Ta, which needn't be in equilibrium with this compound.", "search": "One Ta atom was replaced in each of 4 of its planes. At each site, PET-MAD relaxed 32 starts up to 1.5 Å off the site, and DFT the lowest one or two that stayed within 2.4 Å of it and left the other atoms on theirs. Any structure in which whole planes of the film had slid was set aside, even if lower, since these values are for the unfaulted film. The guest may be lower between the atoms, on top of the face, or where a neighbour has filled the site, none of which is sought here, and nor is any barrier.", "known_errors": ["Our check against measurements, mostly quoted ones, had only lone atoms in pure metals, with no halogen and only two on a lattice site. It added the interstitials' zero-point energies. For the deepest H's energy against the enthalpy of solution in the bulk, in 14 cases (H), rev-vdW-DF2 was off by a mean 0.11 eV (24% of their mean size), and by 21% in the changes between them, which met our mark. The first figure is 42% in RPBE, 52% in BEEF-vdW and 23% in r²SCAN+rVV10. For the face's state against the deepest, beside the enthalpy of segregation, in 15 cases (C, S, Si and H), rev-vdW-DF2 was off by a mean 0.29 eV (23% of their mean size), and by 56% in the changes between them, which missed our mark. The first figure is 25% in RPBE, 25% in BEEF-vdW and 30% in r²SCAN+rVV10. Those on a lattice site were off by 0.70 eV (50%) and 0.75 eV (79%), against measurements that we had marked beforehand as weak.", "In random samples, the differences between a case's states and tops moved by a mean 0.01 eV (1% of their mean size) and at most 0.10 eV, in 174 cases, with two more k-points each way in rev-vdW-DF2. Lone atoms' formation energies then moved by a mean 0.01 eV (1% of their mean size) and at most 0.14 eV, in 171 cases. The Bader charges' grid wasn't tested.", "Our DFT code, a second code with its own datasets, differed on the energies between states and tops by a mean 0.02 eV (1% of their mean size) and at most 0.14 eV, in 122 cases, and in r²SCAN+rVV10 by a mean 0.02 eV (1% of their mean size) and at most 0.15 eV, in 122 cases. It didn't repeat the formation energies.", "On lattice sites, a larger slab moved those differences in rev-vdW-DF2 by a mean 0.11 eV (13% of their mean size) and at most 0.53 eV, in 18 cases, and the formation energies by a mean 0.09 eV (5% of their mean size) and at most 0.59 eV, in 20 cases.", "Between the atoms, a larger slab moved those differences in rev-vdW-DF2 by a mean 0.08 eV (4% of their mean size) and at most 0.37 eV, in 9 cases, and the formation energies by a mean 0.05 eV (4% of their mean size) and at most 0.20 eV, in 9 cases.", "With three times the starts, on the same potential, 1 of 119 states and 1 of 15 tops were new or over 0.05 eV lower."], "sites": [{"site_under_the_outermost_atoms_Å": 0.8, "the_guest_lies": "in the site", "formation_energy_eV": {"rev-vdW-DF2": 0.77, "RPBE": 0.74, "BEEF-vdW": 0.71, "r²SCAN+rVV10": 0.94, "range": "0.23 eV, 29% of their mean size", "signs": "agree"}, "energy_over_that_at_4.2_Å_eV": {"rev-vdW-DF2": -1.57, "RPBE": -1.52, "BEEF-vdW": -1.65, "r²SCAN+rVV10": -1.73, "range": "0.21 eV, 13% of their mean size", "signs": "agree"}, "in_rev-vdW-DF2": {"move_off_the_site_Å": 0.37, "height_over_the_clean_face's_outermost_atoms_Å": -1.15, "nearest_neighbours_Å": {"Si": [2.29, 2.36, 2.47, 2.7, 2.71, 2.73, 2.77], "Ta": [2.91]}, "bader_charge_e": -0.33, "largest_move_of_a_film_atom_Å": 0.74, "it_and_its_neighbours_Å": "Ni 0.00 0.00 -1.15; Si -1.23 -0.77 -2.92; Si 1.17 -1.90 -1.92; Si -0.15 2.11 -2.42; Si 2.46 1.06 -1.51; Si -2.31 -0.90 -0.07; Si -2.45 1.16 -1.49; Si 0.93 2.45 -0.26; Ta 1.19 0.31 -3.79"}}, {"site_under_the_outermost_atoms_Å": 1.2, "the_guest_lies": "in the site", "formation_energy_eV": {"rev-vdW-DF2": 0.85, "RPBE": 0.84, "BEEF-vdW": 0.85, "r²SCAN+rVV10": 1.07, "range": "0.23 eV, 25% of their mean size", "signs": "agree"}, "energy_over_that_at_4.2_Å_eV": {"rev-vdW-DF2": -1.5, "RPBE": -1.42, "BEEF-vdW": -1.51, "r²SCAN+rVV10": -1.59, "range": "0.17 eV, 11% of their mean size", "signs": "agree"}, "in_rev-vdW-DF2": {"move_off_the_site_Å": 0.42, "height_over_the_clean_face's_outermost_atoms_Å": -1.58, "nearest_neighbours_Å": {"Si": [2.37, 2.38, 2.4, 2.5, 2.59, 2.67, 2.72], "Ta": [2.86]}, "bader_charge_e": -0.35, "largest_move_of_a_film_atom_Å": 0.66, "it_and_its_neighbours_Å": "Ni 0.00 0.00 -1.58; Si 1.41 -0.99 -3.20; Si -0.97 -2.02 -2.40; Si -2.18 0.90 -2.00; Si 0.18 2.10 -2.93; Si -2.06 -1.05 -0.41; Si -0.93 1.94 0.00; Si 2.58 0.82 -1.87; Ta -1.03 0.13 -4.24"}}, {"site_under_the_outermost_atoms_Å": 3.3, "the_guest_lies": "in the site", "formation_energy_eV": {"rev-vdW-DF2": 1.7, "RPBE": 1.64, "BEEF-vdW": 1.72, "r²SCAN+rVV10": 1.96, "range": "0.32 eV, 18% of their mean size", "signs": "agree"}, "energy_over_that_at_4.2_Å_eV": {"rev-vdW-DF2": -0.65, "RPBE": -0.63, "BEEF-vdW": -0.64, "r²SCAN+rVV10": -0.7, "range": "0.07 eV, 11% of their mean size", "signs": "agree"}, "in_rev-vdW-DF2": {"move_off_the_site_Å": 0.32, "height_over_the_clean_face's_outermost_atoms_Å": -3.58, "nearest_neighbours_Å": {"Si": [2.42, 2.47, 2.48, 2.52, 2.59, 2.66, 2.67, 2.8]}, "bader_charge_e": -0.24, "largest_move_of_a_film_atom_Å": 0.44, "it_and_its_neighbours_Å": "Ni 0.00 0.00 -3.58; Si -1.22 -0.91 -5.46; Si -0.11 2.02 -5.00; Si 1.04 -2.03 -4.56; Si -0.05 0.10 -1.06; Si -0.11 2.26 -2.33; Si -2.41 0.98 -4.14; Si 2.40 1.01 -4.17; Si 2.25 -1.21 -2.44"}}, {"site_under_the_outermost_atoms_Å": 4.2, "the_guest_lies": "in the site", "formation_energy_eV": {"rev-vdW-DF2": 2.35, "RPBE": 2.27, "BEEF-vdW": 2.36, "r²SCAN+rVV10": 2.66, "range": "0.39 eV, 16% of their mean size", "signs": "agree"}, "in_rev-vdW-DF2": {"move_off_the_site_Å": 0.22, "height_over_the_clean_face's_outermost_atoms_Å": -4.24, "nearest_neighbours_Å": {"Si": [2.51, 2.55, 2.56, 2.58, 2.67, 2.69, 2.71, 2.76]}, "bader_charge_e": -0.14, "largest_move_of_a_film_atom_Å": 0.14, "it_and_its_neighbours_Å": "Ni 0.00 0.00 -4.24; Si 1.22 1.77 -2.95; Si 0.15 -0.47 -6.75; Si -1.06 0.63 -2.00; Si 0.12 1.99 -5.88; Si 0.05 -2.56 -4.99; Si -2.38 0.97 -5.04; Si 2.42 0.92 -5.03; Si -2.27 -1.27 -3.31"}}], "run_times": ["rev-vdW-DF2 single points on a crystal at several volumes in VASP, 3 runs (1 to 9 atoms): 356 to 716 s each on 16 vCPUs (AMD EPYC).", "RPBE single points on a crystal at several volumes in VASP, 3 runs (1 to 9 atoms): 25 to 119 s each on 16 vCPUs (AMD EPYC).", "BEEF-vdW single points on a crystal at several volumes in VASP, 3 runs (1 to 9 atoms): 380 to 758 s each on 16 vCPUs (AMD EPYC).", "r²SCAN+rVV10 single points on a crystal at several volumes in VASP, 3 runs (1 to 9 atoms): 97 to 454 s each on 16 vCPUs (AMD EPYC).", "a search with the learned potential PET-MAD, 5 runs (76 atoms): 63 to 94 s each on 16 vCPUs (AMD EPYC).", "rev-vdW-DF2 relaxation of a slab in VASP, with the learned potential PET-MAD choosing the steps, 8 runs (76 atoms): 497 to 1,060 s each on 16 vCPUs (AMD EPYC, Intel Xeon).", "rev-vdW-DF2 single point on a slab in VASP, with Bader's charges by critic2, 6 runs (76 atoms): 405 to 658 s each on 16 vCPUs (AMD EPYC, Intel Xeon).", "RPBE, BEEF-vdW and r²SCAN+rVV10 single points on a slab in VASP, 5 runs (76 atoms): 2,174 to 3,781 s each on 16 vCPUs (AMD EPYC, Intel Xeon).", "rev-vdW-DF2 test for spin in VASP, 5 runs (76 atoms): 713 to 1,148 s each on 16 vCPUs (AMD EPYC, Intel Xeon)."]}